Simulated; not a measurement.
{"formula": "Pb3Zr2TiO9", "space_group": "Cm", "property": "electric field gradients and quadrupole couplings", "method": {"name": "r²SCAN", "program": "dft", "known_error": "In our tests on 74 crystals, 83 quadrupole couplings of various elements lay typically 10% from the measured ones, and within 25% four times in five, though small ones can be far off."}, "notes": ["The gradients are for atoms at rest. Vzz is the tensor's principal value of largest size. A coupling is the size of eQVzz/h, for the isotope's tabulated quadrupole moment Q (Stone, IAEA, INDC(NDS)-0833, 2021). A site's number counts its element's sites in the structure's order.", "Spin–orbit coupling is left out, which can move the gradients at and beside Pb. In our tests it moved some heavy elements' by next to nothing, and Bi's in Bi₂Se₃ by over half.", "We haven't compared a gradient at Pb1, Pb2 and Pb3 with measurement, so the known error doesn't cover it.", "The remaining notes are on the crystal's structure and ground state.", "In a wide-gap oxide of Ti, V, Nb, Ta, Mo or W, the gap in r²SCAN is typically 0 to 15% below the measured edge of absorption, by our tests.", "With spin–orbit coupling a gap in r²SCAN is usually too narrow, so it needn't be nearer the real one than the gap without."], "caution": "Some of these results are doubtful; see the notes after them.", "structure": {"cell": {"a": 5.96, "b": 5.84, "c": 12.179, "beta": 90.65}, "sites": [["Pb", "2a", 0, 0, 0], ["Pb", "2a", 0.0036, 0, 0.3425], ["Pb", "2a", 0.0024, 0, 0.6864], ["Zr", "2a", 0.4472, 0, 0.1843], ["Zr", "2a", 0.4486, 0, 0.5276], ["Ti", "2a", 0.4715, 0, 0.8564], ["O", "2a", 0.3997, 0, 0.0159], ["O", "2a", 0.403, 0, 0.7053], ["O", "2a", 0.4046, 0, 0.3602], ["O", "4b", 0.1586, 0.2517, 0.8633], ["O", "4b", 0.1656, 0.2363, 0.1965], ["O", "4b", 0.1679, 0.2369, 0.5393]], "relaxed_in": "r²SCAN", "starting_structure": "a calculated one from the Materials Project"}, "values": {"sites": {"Pb1": {"Vzz_1e21_V_per_m2": -26.9, "asymmetry": 0.03}, "Pb2": {"Vzz_1e21_V_per_m2": -26.8, "asymmetry": 0.18}, "Pb3": {"Vzz_1e21_V_per_m2": -23.2, "asymmetry": 0.33}, "Zr1": {"Vzz_1e21_V_per_m2": 3.46, "asymmetry": 0.39, "isotope": "91Zr", "quadrupole_coupling_size_MHz": 14.7, "highest_NQR_line_MHz": 4.29}, "Zr2": {"Vzz_1e21_V_per_m2": 4.08, "asymmetry": 0.36, "isotope": "91Zr", "quadrupole_coupling_size_MHz": 17.3, "highest_NQR_line_MHz": 5.08}, "Ti": {"Vzz_1e21_V_per_m2": 5.43, "asymmetry": 0.96, "Vzz_axis": "at 53° to its shortest bond (to O)", "isotope": "49Ti", "quadrupole_coupling_size_MHz": 32.4, "highest_NQR_line_MHz": 6.26}, "O1": {"Vzz_1e21_V_per_m2": 1.33, "asymmetry": 0.95, "isotope": "17O", "quadrupole_coupling_size_MHz": 0.821, "highest_NQR_line_MHz": 0.219}, "O2": {"Vzz_1e21_V_per_m2": -1.47, "asymmetry": 0.32, "isotope": "17O", "quadrupole_coupling_size_MHz": 0.912, "highest_NQR_line_MHz": 0.268}, "O3": {"Vzz_1e21_V_per_m2": 2.02, "asymmetry": 0.32, "isotope": "17O", "quadrupole_coupling_size_MHz": 1.25, "highest_NQR_line_MHz": 0.368}, "O4": {"Vzz_1e21_V_per_m2": -1.5, "asymmetry": 0.76, "isotope": "17O", "quadrupole_coupling_size_MHz": 0.926, "highest_NQR_line_MHz": 0.255}, "O5": {"Vzz_1e21_V_per_m2": 2.11, "asymmetry": 0.66, "isotope": "17O", "quadrupole_coupling_size_MHz": 1.3, "highest_NQR_line_MHz": 0.365}, "O6": {"Vzz_1e21_V_per_m2": 2.02, "asymmetry": 0.71, "isotope": "17O", "quadrupole_coupling_size_MHz": 1.25, "highest_NQR_line_MHz": 0.347}}}, "ground_state": {"method": "r²SCAN", "program": "dft", "energy_above_hull_meV_per_atom": 32, "magnetic_order": "none"}, "notes_on_the_results": {"notes": ["Where the asymmetry is near 1, Vzz's sign and axis say little."]}, "run_times": {"this_property": ["r²SCAN single point with electric field gradients (15 atoms, 196 k-points): 10 s on 16 vCPUs (AMD EPYC)."]}}